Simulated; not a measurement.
{"material": "amorphous Al₃₁Ti₂₄B₂₃Si₂₂ oxide", "family": "silicate glasses and oxynitrides", "design": {"base": "Si", "second": "Al", "second_percent": 31, "third": "B", "third_percent": 23, "fourth": "Ti", "fourth_percent": 24, "nitrogen": 0}, "nominal_atomic_percent": {"Al": 11.36, "B": 8.42, "O": 63.37, "Si": 8.06, "Ti": 8.79}, "method": "One cell of this glass, which learned potentials quenched from the melt and DFT then relaxed. One cell's values scatter about the glass's. Springs kept the hot anions from pairing. So fast a quench leaves more disorder than a real glass has, and the composition may really crystallise or unmix. VASP then calculated the cells in r²SCAN+rVV10 at one k-point, without spin. A cell counts as relaxed if no force is over 0.15 eV/Å. A learned potential proposes how the ions follow a strain or a field, and directions in which it slides are pinned. That can leave one cell's modulus a fifth too high. The moduli are Voigt's averages, an upper bound. Neighbours are counted within 1.32 times the cation's usual distance to its three nearest anions, and their means are over the cations. The mean bond length averages each kind of bond's median. The formation energy is from the elements' crystals and molecules, whose runs had their own cutoff and k-meshes, with no correction. The electrons' responses are plain r²SCAN's. The spectrum is of independent electrons on a finer mesh, with the empty bands raised by HSE06's shift. Tauc's line is fitted where α is 30,000 to 200,000 per cm, and no gap is given where it ends well below the cells' lowest transitions. The index is at 633 nm, from ε∞ in a finite field, with that spectrum's dispersion.", "check_against_measurements": {"summary": "Against measurements on dense films and bulk glasses of oxides and oxynitrides, this method's mean error, and its root-mean-square error in a change, were: density 1% low and 5% (45 cases); Young's modulus 18% low and 21% (29 cases); index 1% high and 3% (34 cases); dielectric constant κ 3% low and 37% (76 cases); Tauc gap 13% low and 23% (31 cases, and 1 with no value). Over amorphous materials of all sorts, they were 1% high and 2% for 50 bond lengths, and 1% high and 13% for 53 coordination numbers. No formation energy or thermal conductivity was compared.", "properties": {"density": {"bar": "met", "least_change_taken_as_resolved": "12%"}, "Young's modulus": {"bar": "missed, with an error in a change of 21% (23% among films), against a bar of 11% and 64% for predicting no change", "least_change_taken_as_resolved": "26%"}, "refractive index": {"bar": "missed, with an error in a change of 4.1% among films, against a bar of 3.5% and 19% for predicting no change", "least_change_taken_as_resolved": "7%"}, "dielectric constant κ": {"bar": "missed, with an error in a change of 37% (45% among films), against a bar of 15% and 90% for predicting no change", "least_change_taken_as_resolved": "45%"}, "Tauc gap": {"bar": "missed, with an error in a change of 23%, against a bar of 9% and 39% for predicting no change", "least_change_taken_as_resolved": "26%"}, "mean bond length": {"bar": "missed, with an error in a change of 2.7% among films, against a bar of 2% and 22% for predicting no change", "least_change_taken_as_resolved": "4%"}, "mean coordination number": {"bar": "missed, with an error in a change of 13% (15% among films), against a bar of 10% and 69% for predicting no change", "least_change_taken_as_resolved": "17%"}}}, "atoms_in_the_cell": {"Al": 12, "B": 8, "O": 64, "Si": 8, "Ti": 9}, "density_g_per_cm3": 2.706, "youngs_modulus_gpa": 69.909, "mean_coordination": 4.081, "mean_bond_length_angstrom": 1.705, "formation_energy_ev_per_atom": -3.011, "bulk_modulus_gpa": 49.924, "shear_modulus_gpa": 27.597, "failures": [], "structure_from_the_learned_potential": {"cubic_cell_side_angstrom": 10.9, "positions_angstrom": {"Al": [[1.821, 1.024, 6.905], [4.146, 1.222, 0.495], [10.634, 7.917, 6.11], [7.873, 3.922, 6.23], [1.554, 7.055, 4.369], [3.443, 4.885, 9.639], [0.944, 7.054, 1.073], [8.336, 0.307, 2.732], [5.864, 6.596, 0.55], [10.727, 1.462, 0.891], [7.077, 7.149, 3.442], [1.691, 9.886, 4.842]], "B": [[8.139, 6.504, 9.962], [4.531, 7.548, 3.92], [8.16, 8.658, 5.616], [10.722, 1.207, 8.975], [9.047, 10.439, 9.388], [10.875, 2.912, 7.313], [3.79, 0.927, 5.284], [2.068, 2.894, 0.416]], "O": [[5.107, 1.205, 5.371], [4.781, 2.601, 1.342], [1.364, 6.356, 2.661], [9.328, 4.815, 5.777], [7.138, 2.562, 10.508], [10.592, 8.264, 1.219], [2.726, 0.097, 7.993], [2.491, 1.67, 0.143], [1.626, 5.625, 5.53], [4.238, 6.406, 10.19], [9.401, 0.784, 4.179], [9.169, 3.878, 0.455], [6.804, 0.529, 3.53], [4.845, 3.967, 9.102], [8.991, 1.544, 1.518], [2.262, 7.835, 0.361], [7.521, 0.264, 6.105], [7.285, 8.399, 6.656], [1.359, 8.379, 5.671], [7.181, 3.301, 2.13], [10.619, 3.993, 8.286], [10.037, 0.102, 8.551], [6.938, 5.818, 10.143], [7.816, 10.261, 8.87], [2.189, 5.338, 8.479], [2.899, 1.924, 5.781], [0.837, 2.939, 1.204], [3.992, 4.656, 5.711], [1.038, 9.218, 3.342], [5.448, 6.463, 4.116], [5.444, 5.2, 1.457], [0.372, 5.501, 0.477], [9.796, 2.233, 6.648], [3.617, 8.943, 9.327], [2.177, 3.821, 3.48], [10.388, 4.522, 3.351], [4.338, 10.773, 1.653], [0.716, 1.798, 8.079], [3.254, 7.484, 4.125], [10.484, 1.864, 10.11], [7.231, 10.183, 1.352], [5.238, 3.86, 3.685], [5.132, 10.133, 7.64], [9.322, 10.132, 10.659], [3.244, 10.661, 4.899], [5.275, 8.612, 3.449], [6.575, 5.038, 5.869], [8.198, 7.807, 10.273], [7.576, 3.708, 7.972], [0.985, 3.456, 6.442], [9.328, 9.75, 2.503], [10.46, 6.896, 4.617], [2.573, 4.089, 0.06], [4.638, 0.461, 9.904], [10.819, 6.862, 7.465], [8.184, 5.838, 3.573], [4.946, 8.232, 0.628], [0.535, 0.042, 1.491], [7.862, 8.394, 4.362], [9.427, 9.22, 5.991], [7.39, 2.61, 5.188], [0.681, 0.165, 5.812], [7.109, 7.527, 1.682], [9.232, 5.823, 9.551]], "Si": [[5.594, 3.733, 2.109], [0.028, 9.596, 2.162], [9.53, 5.537, 4.361], [3.991, 10.436, 8.777], [8.057, 2.791, 0.911], [6.668, 1.229, 4.977], [5.357, 4.929, 4.894], [3.649, 7.903, 10.522]], "Ti": [[9.657, 0.555, 5.848], [6.853, 9.983, 7.394], [8.506, 8.852, 0.877], [0.859, 5.357, 7.302], [6.584, 3.934, 9.369], [0.915, 4.538, 2.352], [5.541, 9.588, 1.905], [10.29, 4.526, 10.139], [2.431, 3.894, 5.25]]}}, "structure_relaxed_by_dft": {"cubic_cell_side_angstrom": 10.864, "positions_angstrom": {"Al": [[1.818, 1.04, 6.874], [4.123, 1.231, 0.481], [10.628, 7.934, 6.102], [7.891, 3.865, 6.245], [1.543, 7.034, 4.341], [3.445, 4.866, 9.551], [0.944, 7.006, 1.049], [8.294, 0.278, 2.703], [5.864, 6.547, 0.549], [10.655, 1.477, 0.878], [7.016, 7.188, 3.447], [1.705, 9.873, 4.804]], "B": [[8.124, 6.448, 9.905], [4.522, 7.478, 3.904], [8.16, 8.677, 5.609], [10.693, 1.22, 8.941], [9.014, 10.443, 9.377], [10.831, 2.912, 7.282], [3.798, 0.95, 5.257], [2.045, 2.891, 0.372]], "O": [[5.112, 1.234, 5.381], [4.723, 2.598, 1.372], [1.323, 6.322, 2.648], [9.311, 4.828, 5.814], [7.063, 2.539, 10.52], [10.559, 8.221, 1.193], [2.713, 0.082, 7.94], [2.465, 1.658, 0.12], [1.596, 5.609, 5.489], [4.246, 6.365, 10.137], [9.375, 0.776, 4.136], [9.103, 3.878, 0.499], [6.767, 0.508, 3.51], [4.835, 3.922, 9.04], [8.935, 1.533, 1.513], [2.278, 7.789, 0.368], [7.512, 0.249, 6.071], [7.33, 8.391, 6.687], [1.387, 8.37, 5.64], [7.124, 3.288, 2.177], [10.603, 3.984, 8.266], [10.032, 0.094, 8.538], [6.923, 5.759, 10.117], [7.762, 10.367, 8.875], [2.208, 5.331, 8.385], [2.901, 1.939, 5.765], [0.813, 2.943, 1.177], [3.951, 4.657, 5.759], [1.039, 9.198, 3.315], [5.435, 6.422, 4.204], [5.397, 5.199, 1.504], [0.356, 5.468, 0.458], [9.742, 2.224, 6.643], [3.623, 8.908, 9.289], [2.157, 3.791, 3.457], [10.308, 4.514, 3.374], [4.303, 10.737, 1.635], [0.733, 1.806, 8.057], [3.236, 7.46, 4.051], [10.406, 1.909, 10.061], [7.212, 10.129, 1.334], [5.186, 3.84, 3.732], [5.113, 10.099, 7.576], [9.298, 10.087, 10.632], [3.254, 10.658, 4.825], [5.334, 8.479, 3.373], [6.549, 4.949, 5.948], [8.186, 7.769, 10.177], [7.611, 3.607, 7.981], [0.955, 3.444, 6.384], [9.291, 9.694, 2.482], [10.415, 6.907, 4.618], [2.541, 4.074, 10.84], [4.628, 0.469, 9.857], [10.793, 6.876, 7.452], [8.109, 5.862, 3.638], [4.966, 8.195, 0.611], [0.509, 0.054, 1.458], [7.821, 8.433, 4.363], [9.436, 9.249, 5.966], [7.418, 2.593, 5.151], [0.693, 0.183, 5.775], [7.153, 7.453, 1.645], [9.205, 5.748, 9.492]], "Si": [[5.538, 3.727, 2.151], [0.026, 9.562, 2.134], [9.473, 5.548, 4.386], [3.981, 10.4, 8.731], [7.994, 2.788, 0.947], [6.664, 1.226, 4.955], [5.338, 4.894, 4.958], [3.662, 7.86, 10.48]], "Ti": [[9.633, 0.552, 5.805], [6.846, 9.974, 7.394], [8.492, 8.771, 0.853], [0.835, 5.359, 7.265], [6.57, 3.89, 9.337], [0.871, 4.508, 2.368], [5.527, 9.572, 1.875], [10.249, 4.448, 10.117], [2.415, 3.883, 5.234]]}}, "run_times": ["melt and quench on the learned potential PET-MAD-S 1.6 (with VASP's single points, to correct its pressure), 6 runs (98 to 101 atoms): 3,127 to 8,414 s each on 4 vCPUs (AMD EPYC, Intel Xeon).", "r²SCAN+rVV10 relaxation in VASP, 6 runs (98 to 101 atoms): 250 to 915 s each on 16 vCPUs (AMD EPYC, Intel Xeon).", "r²SCAN response to a field in VASP, 4 runs (101 atoms): 1,284 to 1,816 s each on 16 vCPUs (AMD EPYC, Intel Xeon).", "r²SCAN+rVV10 force constants in VASP, 4 runs (101 atoms): 662 to 830 s each on 16 vCPUs (AMD EPYC, Intel Xeon).", "r²SCAN+rVV10 elastic constants in VASP, 6 runs (98 to 101 atoms): 729 to 1,459 s each on 16 vCPUs (AMD EPYC, Intel Xeon).", "HSE06 levels in VASP, 4 runs (101 atoms): 111 to 192 s each on 16 vCPUs (AMD EPYC, Intel Xeon).", "r²SCAN optical spectrum in VASP, 4 runs (101 atoms): 389 to 583 s each on 16 vCPUs (AMD EPYC, Intel Xeon).", "r²SCAN response to a field in VASP (again, by damped steps, as the Born charges had missed their sum rule), 2 runs (101 atoms): 2,358 to 2,513 s each on 16 vCPUs (AMD EPYC)."]}